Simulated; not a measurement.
{"formula": "PbTi2O6", "space_group": "C2/m", "property": "point defect", "of": {"defect": "Co on Pb's site"}, "method": {"name": "r²SCAN supercell at one k-point, searched from several starting structures in PBEsol, corrected for its size, and set against HSE06's band edges", "program": "VASP 6.6.1, with our DFT code for the band edges and the permittivity, and pydefect 0.10.1 for the correction", "known_error": "Twenty-nine levels of Ti to Cu, nearly all in tetrahedral semiconductors, were 0.2 eV from measured ones on average, but both in gaps of over 3.5 eV were 0.8 too high; formation energies were 0.5 eV off for Schottky and Frenkel pairs, nearly all in halides, and a like calculation of neutral oxygen vacancies was 0.8 eV off."}, "notes": ["Charges from +3 to −3 were calculated, in a supercell of 72 atoms whose images lie 9.8 Å apart. There, at one mean-value k-point, away from Γ, VASP relaxed 35 defect structures with PBEsol, and then, with r²SCAN, the best at each charge that the defect held. A relaxation stops, often at its first step in the second functional, once it is predicted to gain under 4 meV more in the first or 8 meV in the second, and that gain is counted. One that runs out of steps may have up to 50 meV left. The size correction (after Kumagai and Oba) uses a static permittivity of 19 to 50 by axis.", "The remaining notes are on the crystal's structure and ground state.", "The gap in r²SCAN is typically 20 to 30% too narrow, by our tests."], "caution": "Some of these results are doubtful; see the notes after them.", "structure": {"cell": {"a": 9.827, "b": 3.657, "c": 6.711, "beta": 115.84}, "sites": [["Pb", "2a", 0, 0, 0], ["Ti", "4i", 0.177, 0, 0.6155], ["O", "4i", 0.0156, 0, 0.6932], ["O", "4i", 0.2899, 0, 0.4145], ["O", "4i", 0.3484, 0, 0.8946]], "relaxed_in": "r²SCAN", "starting_structure": "a calculated one, made by putting other elements into a structure from the Materials Project or the Crystallography Open Database and relaxing it with the learned potential PET-OMat"}, "values": {"stable_charges": null, "transition_levels": null, "formation_energy_with_fermi_level_at_valence_band_top_eV": null, "formation_energy_with_fermi_level_in_mid_gap_eV": null}, "ground_state": {"method": "r²SCAN", "program": "our DFT code", "energy_above_hull_meV_per_atom": 17, "magnetic_order": "none"}, "notes_on_the_results": {"notes": ["The band edges are HSE06's, by our DFT code, 2.2 eV apart. Aligned by the mean electrostatic potential, HSE06's valence-band top lies 0.57 eV below r²SCAN's, and its conduction-band bottom 0.27 eV above r²SCAN's, whose gap is 1.38 eV with the supercell's settings. These values leave out spin–orbit coupling, which widens the ground state's gap by 0.02 eV. Unless it is said below, a deep level stays put while those edges move, so its depth changes by that edge's shift.", "The defect's levels aren't settled, since at a charge of 0 a run didn't finish or didn't settle.", "The study goes on without counting those runs of the defect, so none of the numbers below is settled. As the Fermi level rises through the gap, the defect's charge goes from +3 to +2, then −1. (+3/+2) lies 0.89 eV above the valence-band top and 1.33 eV below the conduction-band bottom. (+2/−1) lies 1.49 eV above the valence-band top and 0.74 eV below the conduction-band bottom. It takes more than one electron at once (negative U), and there the charge +1 lies 0.25 eV higher and 0 lies 0.08 eV higher.", "At a charge of −1, it has 6 O at 1.99 Å, where Pb had 6 O at 2.13 to 2.27 Å. At a charge of +2, with three unpaired electrons and 76% of the atoms' spin on one Co, it has 5 O at 1.84 to 1.97 Å, where Pb had 6 O at 2.13 to 2.27 Å (of which 1 O is now 2.91 Å away), and lies 0.6 Å off the site, and one O atom has moved 1.3 Å off its site, and two O have formed a bond of 1.45 Å. At a charge of +3, with four unpaired electrons and 59% of the atoms' spin on one Co, it has 5 O at 1.81 to 1.91 Å, where Pb had 6 O at 2.13 to 2.27 Å (of which 1 O is now 2.94 Å away), and lies 0.6 Å off the site, and one O atom has moved 1.2 Å off its site, and two O have formed a bond of 1.34 Å.", "Formation energy, not settled: 1.79 eV with the Fermi level in mid-gap (−1.32 eV at the valence-band top and 1.80 eV at the conduction-band bottom), with chemical potentials, counted from the elements at 0 K, of −3.22 eV for Co and −2.77 eV for Pb, in equilibrium with solid PbO₂ from the Materials Project, solid TiO₂ from the Materials Project, solid Co₂O₃ (structure by analogy) and solid PbTi₃O₇ from the Materials Project. By these energies the crystal can't form from O₂ at 1000 K and 1 bar (−1.10 eV for O), so, of the growths that its competing phases allow, the one that needs the least of that gas is taken, whether or not it is the best. Where the energy is below zero, the defect would form until it had moved the Fermi level. These energies put the crystal 17 meV per atom above its competing phases of other formulas, which is within the functional's error, so it is taken as level with them, which narrows the chemical potentials' range or fixes them.", "At a charge of +3 the defect can capture an electron from the conduction-band bottom, which frees 1.33 eV. Its luminescence isn't settled, since its levels aren't, so these numbers are only for information. The atoms then move, by 14.5 amu^½ Å in mass-weighted distance, and give 0.69 eV to phonons, so the emission peaks at 0.65 eV. Of that relaxation, 0.20 eV is the correction for the cell's size, mostly for the ions' polarisation beyond it. The motion and its forces are only those within the cell. By the forces that set off that motion, the phonons' mean energy is 71 meV, and so the Huang–Rhys factor is 9.7. That makes the band 0.52 eV wide at half its height in the cold, and 0.55 eV at 300 K. The two states' parabolas cross 0.15 eV up, which is the classical barrier to capture without light. Any error in HSE06's gap passes into these energies.", "At a charge of 0 at least one starting structure didn't settle, or rearranged the whole cell, and is left out. Where Co has a partly filled d or f shell, its levels are less sure, since r²SCAN misplaces such a shell. The spin isn't settled, since with two unpaired electrons the charge of +3 lies only about 0.02 eV higher than with four.", "No charge more positive than +3 was calculated, though it may reach one, so a level may be missing, and the formation energy too high. Only the nearest neighbours are listed, so longer bonds may be left out."]}, "run_times": {"this_property": ["Our DFT code, r²SCAN single point (9 atoms, 100 k-points): 9 s on 4 vCPUs (Intel Xeon Platinum 8488C).", "Our DFT code, HSE06 single point with band energies (9 atoms, 144 k-points, bands at 1 k-point): 53 s on 16 vCPUs (AMD EPYC).", "Our DFT code, r²SCAN single point with band energies (9 atoms, 225 k-points, bands at 4 k-points): 12 s on 4 vCPUs (AMD EPYC).", "Our DFT code, r²SCAN DFPT Γ-point phonons, permittivity and Born charges with their ground state (9 atoms, 144 k-points, further k-points of its own for the field's response): 31 s on 16 vCPUs (AMD EPYC).", "pydefect, finite-size charge corrections, 45 runs: 2 to 4 s each on 4 vCPUs, summing to 1.7 min.", "Its runs, timed or not, include those on the perfect crystal, and any on an element, but not those behind its hull of competing phases."]}}